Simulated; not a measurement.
{"formula": "Pb2UO2(PO4)2", "space_group": "P-1", "property": "lattice thermal conductivity", "of": {"temperature_K": 600}, "method": {"name": "the phonons' Boltzmann equation with three-phonon, four-phonon and isotope scattering, and wave-like tunnelling between branches, on forces from r²SCAN", "program": "The DFT code, phono3py 4.13 and FourPhonon 1.3, with our own scripts for the force constants", "known_error": "In our tests near 300 K, some in PBEsol, crystals that were too anharmonic for this method or had imaginary modes came out at 0.3 to 4 times the measured value."}, "notes": ["An element's sites are numbered in the order in which the structure lists them.", "Wavevectors q are in the reciprocal axes of the conventional cell.", "The vibrations are calculated without spin–orbit coupling, which can shift them with such heavy atoms.", "The remaining notes are on the crystal's structure and ground state.", "Where empty 5f levels set the gap, that in r²SCAN can be far narrower than a hybrid functional's, and we haven't tested it against measurement.", "With spin–orbit coupling a gap in r²SCAN is usually too narrow, so it needn't be nearer the real one than the gap without."], "caution": "Some of these results are doubtful; see the notes after them.", "values": {"conductivity_W_per_m_K": null}, "structure": {"cell": {"a": 6.682, "b": 6.873, "c": 10.485, "alpha": 86.09, "beta": 78.15, "gamma": 81.61}, "sites": [["Pb", "2i", 0.233, 0.45, 0.2274], ["Pb", "2i", 0.2259, 0.7993, 0.548], ["U", "2i", 0.3856, 0.1164, 0.8395], ["P", "2i", 0.1329, 0.9663, 0.1823], ["P", "2i", 0.2208, 0.3165, 0.5501], ["O", "2i", 0.0345, 0.1399, 0.851], ["O", "2i", 0.0436, 0.1601, 0.2475], ["O", "2i", 0.0923, 0.1637, 0.5205], ["O", "2i", 0.0876, 0.4829, 0.6329], ["O", "2i", 0.2651, 0.8273, 0.2659], ["O", "2i", 0.2993, 0.0046, 0.0587], ["O", "2i", 0.3371, 0.413, 0.425], ["O", "2i", 0.3569, 0.3631, 0.8921], ["O", "2i", 0.3811, 0.2048, 0.6258], ["O", "2i", 0.4272, 0.8662, 0.7881]], "relaxed_in": "r²SCAN", "starting_structure": "a measured one from the Crystallography Open Database"}, "ground_state": {"method": "r²SCAN", "program": "dft", "energy_above_hull_meV_per_atom": 0, "magnetic_order": "none"}, "notes_on_the_results": {"notes": ["The conductivity isn't settled, since at 600 K the calculated widths of its phonons are on average 8.1% of their frequencies, and we trust this perturbation theory only up to 8%. Without four-phonon scattering, whose calculated rates are unsure once they are so high, the mean width would be 4.8%. The fitted force constants give no imaginary phonon.", "The solution itself came to 0.76 W/(m K), as a mean over directions. That and the figures below may be far off, and count as no values. In our tests, crystals that were too anharmonic mostly came out at 0.4 to 0.9 times their measured conductivities, but CuI at 4 times. The force constants were fitted to the forces in 142 randomly displaced supercells, with Born charges found by perturbation theory with r²SCAN.", "By direction, the solution came to 0.86 W/(m K) along a, 0.72 along b and 0.71 along c, and its principal values are 0.67, 0.73 and 0.87. The lowest lies 28° from the normal to a and b.", "The heat capacity is 2.37 MJ/(m³ K). In displacements as large as classical thermal motion's, the cubic forces are 20% of the harmonic ones. The strongest bonds set that figure, which says little of a loosely held atom. Over all the modes, most of which carry little heat, the phonons' widths are on average 8.1% of their frequencies, and would be 4.8% without four-phonon scattering. Four-phonon collisions make 28% of the scattering of those that carry the heat.", "Half of the heat is carried by phonons below 33 cm⁻¹, and nine tenths below 438, in a spectrum that reaches 1122 and whose widest gap runs from 606 to 783. Half is carried by free paths of over 5.6 nm, in modes that hold 0.47% of the heat capacity. Half is carried by phonons that are faster than 1.7 km/s, and half by those that live longer than 3.9 ps. These medians follow whichever modes still carry the heat, so more scattering can raise them.", "By frequency, in steps of 100 cm⁻¹ from zero, the shares of the heat are 75, 7, 5, 2, 3 and 3%, with 5% above 600. By branch, counted from the lowest at each wavevector, the first 6 carry 22, 20, 17, 1, 1 and 1%, and the other 84 together 37%.", "These are the 8 modes with the largest shares of the heat on this mesh of 245 wavevectors, each with its number of equivalent wavevectors, its frequency, speed and lifetime, and their joint share: branch 1 at q = (0, 1/7, 0), ×2, 10 cm⁻¹, 2.4 km/s, 20 ps, 4.6%; branch 2 at q = (0, 0, 1/5), ×2, 14 cm⁻¹, 2.1 km/s, 24 ps, 3.6%; branch 2 at q = (1/7, 0, 0), ×2, 16 cm⁻¹, 2.1 km/s, 16 ps, 3.0%; branch 1 at q = (0, 0, 1/5), ×2, 9 cm⁻¹, 1.5 km/s, 33 ps, 2.6%; branch 3 at q = (1/7, 0, 0), ×2, 30 cm⁻¹, 3.1 km/s, 6.5 ps, 2.6%; branch 3 at q = (0, 1/7, 0), ×2, 24 cm⁻¹, 3.1 km/s, 6.2 ps, 2.4%; branch 3 at q = (0, 0, 1/5), ×2, 22 cm⁻¹, 3.1 km/s, 6.8 ps, 2.3%; branch 2 at q = (0, 1/7, 0), ×2, 12 cm⁻¹, 1.8 km/s, 18 ps, 2.2%. The modes nearest Γ also stand for the longer waves that the mesh misses, so their shares, and those of the lowest frequencies, depend on the mesh. The four-phonon rates are sampled at random, so the lifetime and share of a mode that is scattered mostly that way can be far off.", "It would be 22% higher without four-phonon scattering, the same with one isotope of each element, and the same by relaxation times, which treat every collision as resisting the flow. Tunnelling between modes gives 55% of it, or 0.41 W/(m K), which is left out of the shares of the heat above. Our own correction for the longest sound waves, which phono3py's mesh samples poorly, gives 8% of the conductivity. In grains of 100 nm, whose walls scatter every phonon, it is 0.72 W/(m K), or 95% as much. That includes 0.42 W/(m K) of tunnelling, which was calculated again with the walls' scattering added to the modes' widths. Of the heat in those grains, tunnelling aside, half is carried below 34 cm⁻¹ and nine tenths below 462, and the lowest three branches carry 54%. With tunnelling, the conductivity within such a grain is 0.82 W/(m K) along a, 0.69 along b and 0.66 along c. Tunnelling isn't calculated again for the mean values without four-phonon scattering and with one isotope of each element, but is held at 0.41 W/(m K).", "By the fitted force constants, the lowest optical mode at Γ is 40 cm⁻¹, with 87% of its kinetic energy on Pb (44% on Pb1 and 43% on Pb2); and the lowest mode of the waves that double the cell, at q = (0, 0, 1/2), is 19 cm⁻¹, moving the atoms mostly along b, with 65% of its kinetic energy on Pb (37% on Pb2 and 28% on Pb1), 16% on O and 13% on U. Under 40 cm⁻¹ the fit can be off by tens of cm⁻¹, and can hide a weak instability. A mode can be low because its atoms are heavy, so these shares needn't show which atom is held most loosely.", "At 600 K its phonons are strongly damped. Heat then also shifts their frequencies, which is left out, and can change the value by a third or more.", "A separate calculation of its harmonic spectrum, by frozen waves, found no imaginary mode at its own wavevectors."]}, "run_times": {"this_property": ["Drawing of randomly displaced supercells: 6 s on 4 vCPUs (AMD EPYC).", "r²SCAN single point, 107 runs: from 23 s (90 atoms, 2 k-points) to 3.9 min (150 atoms, 2 k-points) on 4 vCPUs, summing to 2.4 h.", "r²SCAN single point, 29 runs: from 11 s (90 atoms, 2 k-points) to 48 s (150 atoms, 2 k-points) on 16 vCPUs, summing to 12 min.", "r²SCAN single point, 10 runs (4 k-points): from 4 s (120 atoms) to 4 s (150 atoms) on one H100 GPU, summing to 38 s.", "r²SCAN DFPT permittivity and Born charges with their ground state (30 atoms, 32 k-points, 32-point k-mesh for the field's response in a reduced basis): 5.7 min on 16 vCPUs (AMD EPYC).", "phono3py and FourPhonon, phonon Boltzmann transport with three-phonon scattering and randomly sampled four-phonon processes, after a fit of force constants to given forces (30 atoms, 245 three-phonon q-points): 24 min on 32 vCPUs (AMD EPYC).", "Together these used 27 vCPU-hours and 38 s of an H100."]}}